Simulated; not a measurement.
{"material": "amorphous B₀.₈Ti₀.₂O₁.₃₇N₀.₁₅ on Si", "family": "amorphous insulators on silicon, germanium and other cubic channels", "design": {"channel": "Si", "host": "B", "guest": "Ti", "share": 0.2, "nitrogen": 0.1}, "what": "one periodic stack of amorphous B₀.₈Ti₀.₂O₁.₃₇N₀.₁₅ and Si(001), with two interfaces", "formula": "Ti11B44N10O89Si88", "method": "A stack is periodic, with two abrupt interfaces on Si(001), and has no native oxide, interlayer, hydrogen or fixed charge. The insulator has just enough extra anions to take the electrons of the faces' cut bonds. The insulator was melted and quenched between the faces by the learned potential PET-MAD, with every mass set to 25 u, under restraints that keep the channel whole, its back bonds free of anions, the anions apart and the film unpolarised. Then r²SCAN relaxed it for up to about eight steps at one k-point, with the channel's inner planes held, and lined up the two sides by the potentials at their atoms. The insulator's edges are medians over 6 cells of the glass alone, which PET-MAD quenched and r²SCAN relaxed. They are from PBE0 with 1/ε∞ of exact exchange, in one snapshot of PET-MAD's zero-point and 300 K vibrations. The channel's edges are HSE06's at r²SCAN's lattice, with the valence edge raised as spin–orbit coupling raises r²SCAN's. The code is our DFT code, but for the channel's lattice and spin–orbit shift and the glass's ε∞, which are VASP's.", "check_against_measurements": {"summary": "This method failed its check, against internal photoemission from one group on 12 channels and photoemission from seven groups on silicon. Between channels, a change in the insulator's conduction edge over the channel's valence edge was 0.68 eV off (root mean square), where 0.5 was allowed and predicting no change gives 0.70. A change of insulator was 0.69 eV off for electrons, against 0.64, and 0.87 for holes, against 0.92. Without silica, both were about twice as far off as predicting no change. Against internal photoemission, the conduction edges of insulators other than silica lay 0.5 eV too low on silicon, on average, and 0.5 eV too high on germanium. Barriers for holes were 0.7 eV too high on average, and Al₂O₃'s and HfO₂'s on silicon 0.9 to 2.3 eV too high. Nine of the alloy channels weren't compared, SiGe among them. The channel's gap, which the barrier for electrons subtracts, is unchecked, as are the density, the permittivity and the bonds.", "properties": {}}, "caveats": ["The potential feels no long-range field, and it sets where the ions near the interface end up, and so the interface's dipole. Melting eight pairs again in r²SCAN moved their mean barriers by up to 0.7 eV, and the standard errors leave that out.", "A stack has a gap if r²SCAN gives it over 0.3 eV at its one k-point. The others are averaged in, and the mean is unsound if they are the majority.", "By our own rule, a cell is partly crystallised if its cations' strongest Bragg peak is over half a perfect crystal's. Glassy ones have 0.15 to 0.4 of it, and some lie between.", "The hybrid's gaps of these glasses can miss those of real films by about 2 eV either way. Silica's is 9.9 eV against a measured 8.9 (Afanas'ev and Stesmans, 2000)."], "this_stack": {"electron_barrier_ev": 1.223, "hole_barrier_ev": 4.446, "r2scan_gap_at_one_k_point_ev": 0.127}, "mean_of_all_stacks": {"electron_barrier_ev": 1.487, "hole_barrier_ev": 4.179, "percent_with_a_gap": 60.0}, "partly_crystallised": false, "strongest_bragg_peak_of_the_cations": 0.161, "mean_atom_of_the_channel_faces": {"bonds_to_insulator_anions": 2.0, "bonds_to_insulator_cations": 0.0, "bonds_along_the_face": 0.0, "share_with_under_four_bonds": 0.0}, "largest_force_left_ev_angstrom": 0.069, "quench_ps": 14.1, "structure_from_learned_potential": {"lattice_angstrom": [[10.88, 0.0, 0.0], [0.0, 10.88, 0.0], [0.0, 0.0, 32.55]], "sites_fractional": [["Si", 0.0142, 0.0287, 0.4213], ["Si", 0.2234, 0.2332, 0.4174], ["Si", 0.024, 0.5336, 0.4166], ["Si", 0.2311, 0.7371, 0.4131], ["Si", 0.519, 0.0218, 0.4145], ["Si", 0.7307, 0.231, 0.418], ["Si", 0.5178, 0.523, 0.4153], ["Si", 0.7173, 0.7313, 0.4154], ["Si", 0.1213, 0.3792, 0.3766], ["Si", 0.368, 0.1264, 0.3767], ["Si", 0.1181, 0.8839, 0.3769], ["Si", 0.3741, 0.6267, 0.3741], ["Si", 0.6291, 0.3795, 0.3769], ["Si", 0.8779, 0.1295, 0.3769], ["Si", 0.6168, 0.8728, 0.3737], ["Si", 0.872, 0.6301, 0.3768], ["Si", 0.9993, 0.2531, 0.3344], ["Si", 0.2492, 0.999, 0.3344], ["Si", 0.9981, 0.7541, 0.3347], ["Si", 0.25, 0.4979, 0.334], ["Si", 0.4992, 0.2523, 0.3355], ["Si", 0.7519, 0.9999, 0.3352], ["Si", 0.4964, 0.7496, 0.3323], ["Si", 0.7537, 0.5005, 0.3345], ["Si", 0.125, 0.125, 0.2925], ["Si", 0.375, 0.375, 0.2925], ["Si", 0.125, 0.625, 0.2925], ["Si", 0.375, 0.875, 0.2925], ["Si", 0.625, 0.125, 0.2925], ["Si", 0.875, 0.375, 0.2925], ["Si", 0.625, 0.625, 0.2925], ["Si", 0.875, 0.875, 0.2925], ["Si", 0.0, 0.0, 0.2507], ["Si", 0.25, 0.25, 0.2507], ["Si", 0.0, 0.5, 0.2507], ["Si", 0.25, 0.75, 0.2507], ["Si", 0.5, 0.0, 0.2507], ["Si", 0.75, 0.25, 0.2507], ["Si", 0.5, 0.5, 0.2507], ["Si", 0.75, 0.75, 0.2507], ["Si", 0.125, 0.375, 0.2089], ["Si", 0.375, 0.125, 0.2089], ["Si", 0.125, 0.875, 0.2089], ["Si", 0.375, 0.625, 0.2089], ["Si", 0.625, 0.375, 0.2089], ["Si", 0.875, 0.125, 0.2089], ["Si", 0.625, 0.875, 0.2089], ["Si", 0.875, 0.625, 0.2089], ["Si", 0.0, 0.25, 0.1671], ["Si", 0.25, 0.0, 0.1671], ["Si", 0.0, 0.75, 0.1671], ["Si", 0.25, 0.5, 0.1671], ["Si", 0.5, 0.25, 0.1671], ["Si", 0.75, 0.0, 0.1671], ["Si", 0.5, 0.75, 0.1671], ["Si", 0.75, 0.5, 0.1671], ["Si", 0.125, 0.125, 0.1253], ["Si", 0.375, 0.375, 0.1253], ["Si", 0.125, 0.625, 0.1253], ["Si", 0.375, 0.875, 0.1253], ["Si", 0.625, 0.125, 0.1253], ["Si", 0.875, 0.375, 0.1253], ["Si", 0.625, 0.625, 0.1253], ["Si", 0.875, 0.875, 0.1253], ["Si", 0.9961, 0.0042, 0.0875], ["Si", 0.2543, 0.2474, 0.0813], ["Si", 0.0006, 0.5016, 0.0802], ["Si", 0.2507, 0.7471, 0.0827], ["Si", 0.5043, 0.992, 0.0839], ["Si", 0.7504, 0.2525, 0.0841], ["Si", 0.4973, 0.4966, 0.0814], ["Si", 0.7547, 0.7445, 0.0828], ["Si", 0.1215, 0.3681, 0.0384], ["Si", 0.3867, 0.1149, 0.041], ["Si", 0.1146, 0.8783, 0.0481], ["Si", 0.3703, 0.6217, 0.0381], ["Si", 0.626, 0.3672, 0.0398], ["Si", 0.8762, 0.1243, 0.0449], ["Si", 0.6225, 0.861, 0.0416], ["Si", 0.8808, 0.6329, 0.0361], ["Si", 0.0222, 0.2093, 0.9986], ["Si", 0.2301, 0.0057, 0.0071], ["Si", 0.9817, 0.8024, 0.9973], ["Si", 0.2483, 0.4885, 0.9965], ["Si", 0.5454, 0.199, 0.999], ["Si", 0.753, 0.9931, 0.0069], ["Si", 0.5226, 0.717, 0.9958], ["Si", 0.7344, 0.5121, 0.9995], ["B", 0.2857, 0.86, 0.4881], ["O", 0.9414, 0.3041, 0.8604], ["O", 0.4809, 0.2376, 0.9537], ["O", 0.6019, 0.5032, 0.9099], ["O", 0.3437, 0.4135, 0.5146], ["O", 0.9737, 0.2062, 0.9511], ["B", 0.9603, 0.5874, 0.8742], ["O", 0.6267, 0.5, 0.6885], ["O", 0.9995, 0.0915, 0.5382], ["B", 0.6713, 0.7863, 0.8247], ["O", 0.2883, 0.2985, 0.4571], ["N", 0.9896, 0.6254, 0.8324], ["O", 0.7395, 0.8215, 0.5563], ["O", 0.2558, 0.9237, 0.9657], ["O", 0.7667, 0.9703, 0.9138], ["O", 0.5922, 0.1508, 0.4978], ["B", 0.3373, 0.0348, 0.7551], ["B", 0.8299, 0.6629, 0.6552], ["O", 0.6698, 0.4144, 0.8456], ["O", 0.8047, 0.3821, 0.7354], ["B", 0.5125, 0.7084, 0.68], ["B", 0.0648, 0.737, 0.8284], ["O", 0.2726, 0.7573, 0.92], ["Ti", 0.654, 0.1008, 0.9204], ["N", 0.8696, 0.9099, 0.9783], ["O", 0.3194, 0.0991, 0.8829], ["O", 0.7687, 0.843, 0.8417], ["O", 0.0737, 0.3537, 0.7262], ["Ti", 0.8959, 0.9402, 0.8596], ["B", 0.0011, 0.4136, 0.6985], ["B", 0.4401, 0.1165, 0.8713], ["N", 0.9594, 0.772, 0.4911], ["O", 0.45, 0.4482, 0.4524], ["B", 0.5604, 0.0288, 0.4961], ["B", 0.4674, 0.3298, 0.7424], ["O", 0.5279, 0.0449, 0.889], ["B", 0.2055, 0.8194, 0.9494], ["B", 0.8877, 0.8492, 0.4668], ["O", 0.6799, 0.9116, 0.6192], ["O", 0.1184, 0.1353, 0.4329], ["O", 0.4835, 0.7661, 0.7117], ["O", 0.2891, 0.2852, 0.9208], ["O", 0.5999, 0.8462, 0.7949], ["O", 0.7722, 0.8164, 0.4522], ["O", 0.1614, 0.5438, 0.9598], ["O", 0.5392, 0.3241, 0.566], ["B", 0.6318, 0.5477, 0.6473], ["O", 0.114, 0.3235, 0.829], ["O", 0.7126, 0.244, 0.9051], ["O", 0.1346, 0.6298, 0.4279], ["Ti", 0.0437, 0.9208, 0.5148], ["O", 0.5722, 0.009, 0.6713], ["O", 0.1932, 0.9431, 0.492], ["O", 0.1585, 0.0613, 0.658], ["Ti", 0.7446, 0.4181, 0.9047], ["Ti", 0.6713, 0.2742, 0.5968], ["O", 0.7031, 0.1794, 0.8114], ["O", 0.2502, 0.2476, 0.6796], ["Ti", 0.934, 0.2564, 0.5535], ["O", 0.1366, 0.008, 0.5873], ["B", 0.0747, 0.1075, 0.5728], ["Ti", 0.659, 0.3545, 0.708], ["O", 0.6306, 0.616, 0.988], ["O", 0.4954, 0.9848, 0.4631], ["N", 0.9763, 0.0068, 0.9135], ["B", 0.8558, 0.3263, 0.6437], ["B", 0.7697, 0.8819, 0.5911], ["N", 0.1131, 0.1817, 0.8921], ["O", 0.3739, 0.0814, 0.6569], ["B", 0.2455, 0.1859, 0.8987], ["O", 0.7551, 0.2289, 0.5404], ["B", 0.3953, 0.7265, 0.9184], ["B", 0.7014, 0.2112, 0.5019], ["O", 0.4467, 0.4522, 0.8227], ["O", 0.6395, 0.6685, 0.8346], ["O", 0.9811, 0.3698, 0.5195], ["Ti", 0.5443, 0.5571, 0.8603], ["B", 0.3762, 0.3088, 0.9496], ["B", 0.9922, 0.484, 0.5014], ["O", 0.9695, 0.4861, 0.4603], ["O", 0.2562, 0.535, 0.7989], ["O", 0.3659, 0.8417, 0.5197], ["O", 0.9186, 0.7179, 0.632], ["O", 0.8868, 0.065, 0.8247], ["B", 0.6271, 0.0159, 0.6337], ["B", 0.8243, 0.1565, 0.8051], ["B", 0.9401, 0.5662, 0.7961], ["B", 0.9043, 0.6164, 0.7214], ["O", 0.857, 0.5273, 0.884], ["N", 0.9434, 0.9698, 0.463], ["B", 0.2599, 0.1318, 0.6644], ["Ti", 0.2204, 0.2776, 0.7328], ["N", 0.9286, 0.4343, 0.7958], ["B", 0.5144, 0.4337, 0.5852], ["B", 0.1244, 0.9796, 0.6288], ["O", 0.0251, 0.5784, 0.5259], ["B", 0.0639, 0.2609, 0.8634], ["O", 0.9583, 0.3519, 0.6641], ["O", 0.7415, 0.291, 0.6587], ["O", 0.7879, 0.4397, 0.9601], ["O", 0.1431, 0.1204, 0.9931], ["O", 0.7483, 0.5914, 0.6349], ["B", 0.3832, 0.5182, 0.5334], ["Ti", 0.4591, 0.8385, 0.7675], ["B", 0.627, 0.8373, 0.5375], ["O", 0.7596, 0.2566, 0.4676], ["B", 0.9611, 0.8318, 0.6237], ["O", 0.4974, 0.2799, 0.705], ["B", 0.8752, 0.9623, 0.9374], ["O", 0.8903, 0.225, 0.7773], ["Ti", 0.5879, 0.2992, 0.82], ["O", 0.6178, 0.6268, 0.432], ["O", 0.5989, 0.9552, 0.527], ["B", 0.0178, 0.7044, 0.5226], ["O", 0.3744, 0.6272, 0.5138], ["O", 0.8903, 0.9104, 0.5999], ["O", 0.177, 0.7385, 0.8093], ["O", 0.0782, 0.7815, 0.549], ["O", 0.3023, 0.7949, 0.4525], ["N", 0.3517, 0.3696, 0.7588], ["O", 0.3804, 0.7079, 0.787], ["O", 0.4297, 0.0099, 0.7249], ["O", 0.0684, 0.8737, 0.6401], ["B", 0.4577, 0.041, 0.6845], ["B", 0.992, 0.3636, 0.8262], ["B", 0.3605, 0.3873, 0.4739], ["O", 0.6278, 0.1235, 0.4162], ["O", 0.0446, 0.6164, 0.9041], ["O", 0.5947, 0.4489, 0.6177], ["O", 0.4334, 0.6638, 0.8847], ["N", 0.0899, 0.7599, 0.9601], ["B", 0.871, 0.3482, 0.7686], ["O", 0.909, 0.6371, 0.7626], ["O", 0.0633, 0.2206, 0.5894], ["O", 0.3589, 0.403, 0.9766], ["B", 0.432, 0.736, 0.5222], ["O", 0.5545, 0.7371, 0.5317], ["O", 0.431, 0.5167, 0.5726], ["B", 0.2686, 0.6594, 0.7997], ["O", 0.4718, 0.7572, 0.9508], ["O", 0.4666, 0.2058, 0.8436], ["B", 0.0965, 0.6357, 0.941], ["O", 0.3514, 0.9559, 0.7869], ["O", 0.631, 0.1214, 0.6107], ["O", 0.0232, 0.8462, 0.8432], ["O", 0.2491, 0.1203, 0.7515], ["B", 0.3521, 0.4524, 0.7948], ["O", 0.5777, 0.3511, 0.7638], ["O", 0.5377, 0.6524, 0.6468], ["O", 0.9818, 0.5367, 0.7012], ["N", 0.6519, 0.092, 0.9804], ["O", 0.8483, 0.3264, 0.6007], ["B", 0.0206, 0.1274, 0.9202], ["O", 0.8254, 0.683, 0.6973]]}, "structure_after_r2scan": {"lattice_angstrom": [[10.88, 0.0, 0.0], [0.0, 10.88, 0.0], [0.0, 0.0, 32.55]], "sites_fractional": [["Si", 0.0203, 0.0287, 0.4198], ["Si", 0.2247, 0.2352, 0.4182], ["Si", 0.0269, 0.5337, 0.4157], ["Si", 0.2369, 0.7326, 0.4131], ["Si", 0.5231, 0.0218, 0.4155], ["Si", 0.7343, 0.231, 0.4172], ["Si", 0.5193, 0.523, 0.4153], ["Si", 0.7172, 0.7305, 0.4157], ["Si", 0.123, 0.3787, 0.3764], ["Si", 0.37, 0.1269, 0.3783], ["Si", 0.1246, 0.8825, 0.3776], ["Si", 0.3768, 0.6247, 0.3734], ["Si", 0.6308, 0.38, 0.3772], ["Si", 0.8804, 0.129, 0.3766], ["Si", 0.6181, 0.8727, 0.3742], ["Si", 0.8734, 0.6313, 0.3772], ["Si", 0.0005, 0.2532, 0.3339], ["Si", 0.2516, 0.0003, 0.3346], ["Si", 0.0003, 0.7553, 0.335], ["Si", 0.2507, 0.4976, 0.3336], ["Si", 0.5001, 0.2522, 0.3359], ["Si", 0.7522, 0.0001, 0.335], ["Si", 0.4978, 0.7503, 0.3321], ["Si", 0.7546, 0.5016, 0.3344], ["Si", 0.125, 0.125, 0.2925], ["Si", 0.375, 0.375, 0.2925], ["Si", 0.125, 0.625, 0.2925], ["Si", 0.375, 0.875, 0.2925], ["Si", 0.625, 0.125, 0.2925], ["Si", 0.875, 0.375, 0.2925], ["Si", 0.625, 0.625, 0.2925], ["Si", 0.875, 0.875, 0.2925], ["Si", 0.0, 0.0, 0.2507], ["Si", 0.25, 0.25, 0.2507], ["Si", 0.0, 0.5, 0.2507], ["Si", 0.25, 0.75, 0.2507], ["Si", 0.5, 0.0, 0.2507], ["Si", 0.75, 0.25, 0.2507], ["Si", 0.5, 0.5, 0.2507], ["Si", 0.75, 0.75, 0.2507], ["Si", 0.125, 0.375, 0.2089], ["Si", 0.375, 0.125, 0.2089], ["Si", 0.125, 0.875, 0.2089], ["Si", 0.375, 0.625, 0.2089], ["Si", 0.625, 0.375, 0.2089], ["Si", 0.875, 0.125, 0.2089], ["Si", 0.625, 0.875, 0.2089], ["Si", 0.875, 0.625, 0.2089], ["Si", 0.0, 0.25, 0.1671], ["Si", 0.25, 0.0, 0.1671], ["Si", 0.0, 0.75, 0.1671], ["Si", 0.25, 0.5, 0.1671], ["Si", 0.5, 0.25, 0.1671], ["Si", 0.75, 0.0, 0.1671], ["Si", 0.5, 0.75, 0.1671], ["Si", 0.75, 0.5, 0.1671], ["Si", 0.125, 0.125, 0.1253], ["Si", 0.375, 0.375, 0.1253], ["Si", 0.125, 0.625, 0.1253], ["Si", 0.375, 0.875, 0.1253], ["Si", 0.625, 0.125, 0.1253], ["Si", 0.875, 0.375, 0.1253], ["Si", 0.625, 0.625, 0.1253], ["Si", 0.875, 0.875, 0.1253], ["Si", 0.9964, 0.0047, 0.0883], ["Si", 0.2511, 0.2493, 0.0816], ["Si", 0.0004, 0.5021, 0.0805], ["Si", 0.25, 0.7475, 0.0832], ["Si", 0.5032, 0.993, 0.0842], ["Si", 0.7502, 0.2529, 0.0847], ["Si", 0.4961, 0.4979, 0.0816], ["Si", 0.753, 0.7461, 0.083], ["Si", 0.117, 0.3672, 0.0375], ["Si", 0.3844, 0.1182, 0.0421], ["Si", 0.1156, 0.8802, 0.0488], ["Si", 0.3664, 0.6219, 0.0379], ["Si", 0.6282, 0.3712, 0.0408], ["Si", 0.8742, 0.1228, 0.046], ["Si", 0.6192, 0.8612, 0.0416], ["Si", 0.8829, 0.637, 0.0369], ["Si", 0.018, 0.2031, 0.9991], ["Si", 0.2313, 0.0073, 0.008], ["Si", 0.9818, 0.8071, 0.9986], ["Si", 0.2433, 0.4896, 0.9961], ["Si", 0.5447, 0.2049, 0.0023], ["Si", 0.7504, 0.9933, 0.0081], ["Si", 0.5213, 0.7153, 0.9968], ["Si", 0.738, 0.5163, 0.0011], ["B", 0.297, 0.8505, 0.4874], ["O", 0.9383, 0.269, 0.8548], ["O", 0.4843, 0.2435, 0.9562], ["O", 0.6144, 0.5158, 0.9105], ["O", 0.3569, 0.4094, 0.5165], ["O", 0.9621, 0.1857, 0.9524], ["B", 0.9765, 0.5817, 0.8742], ["O", 0.6618, 0.5114, 0.687], ["O", 0.0062, 0.0851, 0.5355], ["B", 0.6895, 0.7838, 0.8292], ["O", 0.2862, 0.3028, 0.4586], ["N", 0.0124, 0.6196, 0.833], ["O", 0.7533, 0.8184, 0.5607], ["O", 0.2615, 0.9267, 0.9664], ["O", 0.7512, 0.9831, 0.9188], ["O", 0.6056, 0.1475, 0.5002], ["B", 0.374, 0.0383, 0.7555], ["B", 0.8694, 0.6518, 0.6529], ["O", 0.6739, 0.4134, 0.848], ["O", 0.8446, 0.3905, 0.7319], ["B", 0.5418, 0.7173, 0.68], ["B", 0.0867, 0.7306, 0.8266], ["O", 0.2747, 0.7561, 0.9218], ["Ti", 0.6466, 0.1128, 0.9244], ["N", 0.8666, 0.9108, 0.9785], ["O", 0.3147, 0.1178, 0.8743], ["O", 0.7884, 0.8311, 0.8485], ["O", 0.1082, 0.3304, 0.7181], ["Ti", 0.9195, 0.9342, 0.8558], ["B", 0.0424, 0.4136, 0.6955], ["B", 0.4392, 0.1298, 0.8672], ["N", 0.965, 0.7636, 0.4875], ["O", 0.4514, 0.4502, 0.453], ["B", 0.5752, 0.025, 0.4968], ["B", 0.5041, 0.3331, 0.7375], ["O", 0.5196, 0.0669, 0.8909], ["B", 0.2104, 0.8205, 0.9516], ["B", 0.8912, 0.8431, 0.4646], ["O", 0.7048, 0.9084, 0.625], ["O", 0.1207, 0.136, 0.4344], ["O", 0.5176, 0.7774, 0.7117], ["O", 0.2848, 0.271, 0.9261], ["O", 0.6242, 0.8496, 0.7992], ["O", 0.7714, 0.8147, 0.4532], ["O", 0.1577, 0.5434, 0.9585], ["O", 0.5562, 0.3168, 0.5714], ["B", 0.6592, 0.5581, 0.6455], ["O", 0.1162, 0.3527, 0.8462], ["O", 0.716, 0.2547, 0.9098], ["O", 0.1389, 0.6273, 0.4288], ["Ti", 0.0491, 0.9149, 0.5105], ["O", 0.6329, 0.0289, 0.6795], ["O", 0.2018, 0.9312, 0.49], ["O", 0.2188, 0.0384, 0.648], ["Ti", 0.7536, 0.4208, 0.9061], ["Ti", 0.699, 0.274, 0.5969], ["O", 0.7208, 0.1824, 0.8129], ["O", 0.2971, 0.2298, 0.6713], ["Ti", 0.9505, 0.2536, 0.5502], ["O", 0.1556, 0.0002, 0.5797], ["B", 0.0843, 0.0975, 0.5694], ["Ti", 0.6976, 0.3652, 0.7055], ["O", 0.6306, 0.6158, 0.9895], ["O", 0.5059, 0.983, 0.4646], ["N", 0.9666, 0.9945, 0.9114], ["B", 0.8878, 0.3414, 0.6395], ["B", 0.7901, 0.871, 0.5962], ["N", 0.109, 0.1712, 0.8954], ["O", 0.4285, 0.0588, 0.6605], ["B", 0.2422, 0.1827, 0.8996], ["O", 0.772, 0.2315, 0.5397], ["B", 0.3961, 0.7225, 0.919], ["B", 0.7133, 0.2102, 0.5016], ["O", 0.4638, 0.452, 0.8179], ["O", 0.6484, 0.6684, 0.8374], ["O", 0.0105, 0.3621, 0.5169], ["Ti", 0.5498, 0.5572, 0.8613], ["B", 0.3749, 0.3073, 0.9519], ["B", 0.0046, 0.479, 0.4996], ["O", 0.9731, 0.4825, 0.4595], ["O", 0.2784, 0.5318, 0.7896], ["O", 0.3761, 0.8377, 0.5199], ["O", 0.9698, 0.6952, 0.6322], ["O", 0.8953, 0.0493, 0.8177], ["B", 0.6717, 0.0201, 0.6394], ["B", 0.839, 0.1528, 0.8032], ["B", 0.967, 0.5586, 0.7966], ["B", 0.9495, 0.6053, 0.7217], ["O", 0.8881, 0.4967, 0.8809], ["N", 0.95, 0.9625, 0.4608], ["B", 0.3137, 0.1108, 0.6594], ["Ti", 0.2618, 0.2703, 0.7236], ["N", 0.9474, 0.4271, 0.7973], ["B", 0.534, 0.4312, 0.5879], ["B", 0.1641, 0.964, 0.6205], ["O", 0.0289, 0.5733, 0.5252], ["B", 0.0609, 0.256, 0.8684], ["O", 0.9883, 0.3793, 0.6587], ["O", 0.7781, 0.3012, 0.6565], ["O", 0.7957, 0.4514, 0.9606], ["O", 0.1417, 0.1187, 0.9932], ["O", 0.7729, 0.6069, 0.6314], ["B", 0.3972, 0.5121, 0.5361], ["Ti", 0.4879, 0.8384, 0.7692], ["B", 0.642, 0.8352, 0.5409], ["O", 0.7678, 0.2566, 0.467], ["B", 0.9997, 0.8112, 0.6208], ["O", 0.5383, 0.2859, 0.7003], ["B", 0.8635, 0.9592, 0.9371], ["O", 0.8982, 0.2208, 0.7733], ["Ti", 0.6033, 0.301, 0.8178], ["O", 0.6179, 0.6268, 0.4332], ["O", 0.6202, 0.9503, 0.5268], ["B", 0.0152, 0.6989, 0.5209], ["O", 0.3877, 0.6237, 0.5181], ["O", 0.9113, 0.8906, 0.6056], ["O", 0.1968, 0.7307, 0.8058], ["O", 0.0646, 0.7798, 0.5487], ["O", 0.3154, 0.7817, 0.4529], ["N", 0.3847, 0.369, 0.7517], ["O", 0.4041, 0.7075, 0.786], ["O", 0.4825, 0.0247, 0.7313], ["O", 0.1113, 0.8579, 0.6327], ["B", 0.5137, 0.0454, 0.6905], ["B", 0.9955, 0.3622, 0.8318], ["B", 0.364, 0.3881, 0.4748], ["O", 0.6309, 0.1241, 0.4184], ["O", 0.0333, 0.6372, 0.9067], ["O", 0.6217, 0.4572, 0.6172], ["O", 0.4324, 0.658, 0.8851], ["N", 0.0961, 0.7623, 0.9637], ["B", 0.8948, 0.3457, 0.7674], ["O", 0.9409, 0.6298, 0.7626], ["O", 0.0706, 0.2063, 0.5888], ["O", 0.357, 0.4081, 0.9761], ["B", 0.4438, 0.7338, 0.5254], ["O", 0.564, 0.7376, 0.538], ["O", 0.4454, 0.5084, 0.5755], ["B", 0.2897, 0.6553, 0.795], ["O", 0.475, 0.7525, 0.9507], ["O", 0.4757, 0.2063, 0.8364], ["B", 0.0953, 0.6421, 0.9423], ["O", 0.3731, 0.953, 0.7857], ["O", 0.6761, 0.1203, 0.6139], ["O", 0.0479, 0.8422, 0.8399], ["O", 0.2842, 0.1197, 0.7474], ["B", 0.3767, 0.4515, 0.7879], ["O", 0.6108, 0.3549, 0.7607], ["O", 0.5621, 0.6601, 0.6466], ["O", 0.0442, 0.5331, 0.7073], ["N", 0.6495, 0.0982, 0.9843], ["O", 0.8738, 0.3384, 0.5967], ["B", 0.0144, 0.1127, 0.9211], ["O", 0.8681, 0.6578, 0.6952]]}, "definitions": "The barrier for holes is the channel's valence edge less the insulator's, and that for electrons is the insulator's conduction edge less the channel's. By our own rule, the glass's valence edge passes over one filled level for every 20 anions, which in oxides usually puts it 0.2 to 0.7 eV under the highest, and with nitrogen can put it further. Its conduction edge passes over up to as many empty levels that are spread over fewer than ten atoms.", "run_times": ["r²SCAN and HSE06 on the channel's crystal in our DFT code (8 atoms): 26 s on 16 vCPUs (Intel Xeon).", "melt, quench and vibrations of the glass with PET-MAD, 6 runs (126 atoms): 2,942 to 3,735 s each on 4 vCPUs (AMD EPYC).", "r²SCAN relaxation of the glass in our DFT code, 6 runs (126 atoms): 288 to 784 s each on 16 vCPUs (AMD EPYC, Intel Xeon).", "levels of the glass in our DFT code, once with HSE06 and twice with dielectric-dependent PBE0, 6 runs (126 atoms): 261 to 479 s each on 16 vCPUs (AMD EPYC, Intel Xeon).", "melt and quench of the insulator on the channel with PET-MAD, 10 runs (242 atoms): 743 to 1,336 s each on 16 vCPUs (AMD EPYC, Intel Xeon).", "r²SCAN relaxation of the stack in our DFT code, 10 runs (242 atoms): 150 to 382 s each on 16 vCPUs (AMD EPYC, Intel Xeon)."]}